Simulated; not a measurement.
{"formula": "TlSr2PuBr8", "space_group": "P2/m", "property": "magnetic ground state among collinear orders", "method": {"name": "r²SCAN+rVV10", "program": "dft", "known_error": "On compounds of Ce, Yb and the actinides in our tests, it told rightly whether a magnet has a net moment or is an antiferromagnet in 29 of 41, and gave moments to 30 of 43 that have no magnetic order."}, "notes": ["The moments are spins alone, and a site's is that within a sphere whose radius is about 0.4 of its atom's shortest bond.", "The values with spin–orbit coupling rest on a further run, with no atom moved and the spins started along c. All the others leave it out. A small change in an actinide's spin doesn't show that the coupling matters little.", "A partly filled 5f shell has several states in r²SCAN, and a calculation can end in one that is up to 0.1 eV per atom above the lowest, with another gap and another ranking of the magnetic orders.", "The moments on plutonium are the spins alone, without the orbital moment, which opposes the spin and is usually as large or larger. The real moments on plutonium, and their order, may be quite different, or they may vanish. With five 5f electrons plutonium's real moment is about 1 μB at most, and with six it is zero, so a larger spin here doesn't mean a larger real moment.", "r²SCAN puts the filled 5f levels of plutonium too high and the empty ones too low, so the real gap may be much wider than r²SCAN's, as it was by 1.5 to 2 eV in our tests of three dioxides.", "With spin–orbit coupling a gap in r²SCAN+rVV10 is usually too narrow, so it needn't be nearer the real one than the gap without."], "caution": "Some of these results are doubtful; see the notes after them.", "values": {"magnetic_order": "ferromagnetic", "kind_of_order_is_decided_in_this_method": false, "net_moment_μB_per_formula_unit": 5.0, "magnetisation_T": 0.13, "site_moments_μB": {"Pu": 4.8}, "with_spin_orbit": {"sizes_of_spin_moments_μB": {"Pu": 4.64}, "net_spin_moment_μB_per_formula_unit": 4.86}, "without_it_on_the_same_k_points": {"sizes_of_spin_moments_μB": {"Pu": 4.8}, "net_spin_moment_μB_per_formula_unit": 5.0}, "list_of_orders": [{"order": "spins opposed in all of the Pu–Pu pairs at 6.87 Å, all at 7.01 Å and all at 9.28 Å", "energy_meV_per_magnetic_atom": -1.2}, {"order": "spins opposed in all of the Pu–Pu pairs at 6.87 Å, all at 7.01 Å and none at 9.28 Å", "energy_meV_per_magnetic_atom": -1.2}, {"order": "spins opposed in none of the Pu–Pu pairs at 6.87 Å, none at 7.01 Å and all at 9.28 Å", "energy_meV_per_magnetic_atom": -1.2}, {"order": "spins opposed in none of the Pu–Pu pairs at 6.87 Å, all at 7.01 Å and all at 9.28 Å", "energy_meV_per_magnetic_atom": 0.0}, {"order": "parallel spins", "energy_meV_per_magnetic_atom": 0}]}, "structure": {"cell": {"a": 6.873, "b": 9.283, "c": 7.005, "beta": 89.9}, "sites": [["Tl", "1a", 0, 0, 0], ["Sr", "2l", 0.5, 0.2474, 0.5], ["Pu", "1b", 0, 0.5, 0], ["Br", "2m", 0.2528, 0, 0.3778], ["Br", "2n", 0.2449, 0.5, 0.3447], ["Br", "4o", 0.2521, 0.2807, 0.8586]], "relaxed_in": "r²SCAN+rVV10", "starting_structure": "a calculated one from the Alexandria database"}, "ground_state": {"method": "r²SCAN+rVV10", "program": "dft", "energy_above_hull_meV_per_atom": 81}, "notes_on_the_results": {"notes": ["By their coarse meshes of k-points, the list's energies can be several meV off.", "The magnetic order is undecided, since the lowest states are too close to rank with confidence. One of them has opposed spins and no net moment, and the values are for another.", "This is the lowest state found from eight collinear starts. The list's distances and energies, per Pu, are from rougher runs with fewer k-points, on the structure relaxed from parallel spins. The differences below zero are too small for those runs to tell, and the lowest had no final run. In the rougher runs, an opposed order at −1.2 meV per Pu has a gap in r²SCAN+rVV10 that is 0.06 eV wider than parallel spins'. The list leaves out further states, from 0.0 up."]}}